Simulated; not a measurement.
{"formula": "Rb4PdP2Se8", "space_group": "P-1", "property": "spin–orbit splittings at the band edges", "method": {"name": "r²SCAN with spin–orbit coupling", "program": "dft", "known_error": "In our tests on 11 semiconductors with no atom heavier than tellurium, r²SCAN's split-off energies were typically 5% under the measured ones (in Carrier and Wei, arXiv:cond-mat/0403409), while its gaps are usually too narrow, and its spin splittings have had only one test against measurement (Sakano et al., arXiv:1205.3005)."}, "notes": ["The bands, and so the gap, were made self-consistent with spin–orbit coupling, with no atom moved.", "The crystal has an inversion, which with time reversal keeps every level twofold, so no band's spins are split.", "Coordinates of k are in the reciprocal axes of the conventional cell.", "The remaining notes are on the crystal's structure and ground state.", "The gap in r²SCAN+rVV10 is typically 20 to 30% too narrow, by our tests."], "structure": {"cell": {"a": 6.807, "b": 7.224, "c": 9.6, "alpha": 88.86, "beta": 79.33, "gamma": 85.4}, "sites": [["Rb", "2i", 0.2546, 0.7801, 0.5178], ["Rb", "2i", 0.2904, 0.3265, 0.1383], ["Pd", "1a", 0, 0, 0], ["P", "2i", 0.17, 0.2722, 0.737], ["Se", "2i", 0.1422, 0.8142, 0.18], ["Se", "2i", 0.2199, 0.5368, 0.822], ["Se", "2i", 0.2398, 0.2665, 0.5064], ["Se", "2i", 0.3247, 0.0352, 0.8416]], "relaxed_in": "r²SCAN+rVV10", "starting_structure": "a calculated one from the Open Quantum Materials Database"}, "values": {"r²SCAN_gap_without_the_coupling_eV": 1.54, "r²SCAN_gap_with_the_coupling_eV": 1.54, "valence_top_at": "near k = (0.17, 0, 0.08)", "conduction_bottom_at": "zone-boundary point k = (0.5, 0, 0)", "valence_spin_splitting_meV": 0, "valence_spin_splitting_coefficient_α_eV_Å": 0, "conduction_spin_splitting_meV": 0, "conduction_spin_splitting_coefficient_α_eV_Å": 0}, "ground_state": {"method": "r²SCAN+rVV10", "program": "dft", "energy_above_hull_meV_per_atom": 0, "magnetic_order": "none"}, "notes_on_the_results": {"notes": ["Without the coupling, neither edge is a threefold level that lies clear of the other bands, so no split-off energy is given."]}, "run_times": {"this_property": ["r²SCAN single point (15 atoms, 24 k-points): 14 s on 4 vCPUs (Intel Xeon).", "r²SCAN single point (15 atoms, 90 k-points): 21 s on 16 vCPUs (Intel Xeon).", "r²SCAN single point with band energies, 2 runs (15 atoms, 24 k-points): 20 s (bands at 108 k-points) and 32 s (bands at 47 k-points) on 16 vCPUs (Intel Xeon).", "r²SCAN single point with band energies (15 atoms, 24 k-points, bands at 15 k-points): 69 s on 4 vCPUs (Intel Xeon).", "r²SCAN+SOC single point with band energies (15 atoms, 24 k-points, with a search for the band edges over many further k-points): 47 s on 16 vCPUs (Intel Xeon).", "Together these used 38 vCPU-minutes."]}}